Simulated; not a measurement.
{"formula": "Y6NiBr10", "space_group": "P-1", "property": "effective masses", "method": {"name": "r²SCAN+rVV10 without spin–orbit coupling or phonons, as the bare bands' conductivity masses, averaged over each edge's carriers at 300 K", "program": "The DFT code and BoltzTraP2 26.3.1", "known_error": "We have no test on the edges of a gap that may lie between d levels, whose masses depend strongly on the functional."}, "notes": ["A carrier's mass is the harmonic mean over directions.", "The distance to the next band is the least at one k-point, among the states within 0.1 eV of the edge.", "Coordinates of k are in the reciprocal axes of the conventional cell."], "caution": "The crystal's structure or ground state is in some doubt; see the notes after the results.", "structure": {"cell": {"a": 7.186, "b": 8.978, "c": 8.983, "alpha": 108.51, "beta": 97.21, "gamma": 105.97}, "sites": [["Y", "2i", 0.0253, 0.6999, 0.9053], ["Y", "2i", 0.1215, 0.0418, 0.7513], ["Y", "2i", 0.3638, 0.1378, 0.1791], ["Ni", "1a", 0, 0, 0], ["Br", "2i", 0.0887, 0.3715, 0.8194], ["Br", "2i", 0.2064, 0.7315, 0.6402], ["Br", "2i", 0.2662, 0.0862, 0.4654], ["Br", "2i", 0.3684, 0.4676, 0.2777], ["Br", "2i", 0.4493, 0.8165, 0.0892]], "relaxed_in": "r²SCAN+rVV10", "starting_structure": "a calculated one from the Materials Project"}, "values": {"electron_mass_mₑ": 0.8, "electron_masses_by_direction_mₑ": {"at 18° from c": 0.53, "at 22° from the normal to the bc plane": 0.77, "at 9° from the normal to the ac plane": 1.7}, "electron_density_of_states_mass_mₑ": 1.2, "effective_density_of_conduction_states_at_300_K_per_cm3": 3.3e+19, "conduction_bottom_at": "zone-boundary point k = (0.5, −0.5, 0)", "distance_to_the_next_conduction_band_eV": 0.09, "hole_mass_mₑ": 1.6, "hole_masses_by_direction_mₑ": {"at 10° from b": 0.82, "at 23° from the normal to the bc plane": 2.1, "at 8° from the normal to the ab plane": 6.6}, "hole_density_of_states_mass_mₑ": 2.3, "effective_density_of_valence_states_at_300_K_per_cm3": 8.8e+19, "valence_top_at": "zone-boundary point k = (0.5, 0, 0)", "distance_to_the_next_valence_band_eV": 0.11}, "ground_state": {"method": "r²SCAN+rVV10", "program": "dft", "energy_above_hull_meV_per_atom": 0, "magnetic_order": "none"}, "notes_on_the_results": {"notes": ["The remaining notes are on the crystal's structure and ground state.", "At its size, the gap in r²SCAN+rVV10 is typically 20 to 40% too narrow, by our tests, and can be under half the real one."]}, "run_times": {"this_property": ["r²SCAN+rVV10 single point with band energies, 5 runs (17 atoms, 48 k-points): from 19 s (bands at 62 k-points) to 41 s (bands at 320 k-points) on 16 vCPUs (AMD EPYC), summing to 2.7 min.", "BoltzTraP2, band interpolation and Boltzmann transport (17 atoms, 6 bands, 588 irreducible k-points): 8 s on 4 vCPUs (AMD EPYC).", "Together these used 44 vCPU-minutes."]}}